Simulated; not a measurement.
{"formula": "MgAlCrS4", "space_group": "Imma", "property": "infrared spectrum", "method": {"name": "r²SCAN, from the harmonic vibrations at Γ and the Born charges, with those charges from Berry phases, and with the electronic permittivity in PBEsol+U (U = 2.8 eV on Cr)", "program": "dft", "known_error": "In our tests of r²SCAN on 200 measured infrared and Raman lines of 41 crystals, half of the frequencies were within 1.6% and nine in ten within 7%, soft ones worst, but no intensity was compared with a measurement; none of those tests was on a magnet."}, "notes": ["By symmetry, the optical modes are 5Ag + 2B1g + 4B2g + 4B3g, seen in Raman spectra alone; 8B1u + 6B2u + 6B3u, seen in infrared spectra alone; and 4Au, seen in neither.", "Only a few kinds of bond are examined in naming a mode's motion, so it may also stretch others.", "The lines are at their harmonic, transverse frequencies. Stability away from Γ wasn't calculated. Intensities are areas, averaged over directions and for a mole of the formula as it's written. A relative one has the largest as 100, and is null where symmetry forbids the line. Brackets give the direction of the field that is absorbed. Only the main shares of the kinetic energy are given.", "The remaining notes are on the crystal's structure and ground state.", "r²SCAN can choose the wrong magnetic order, or give one to a crystal that really has none."], "caution": "Some of these results are doubtful; see the notes after them.", "values": {"infrared_active_lines": 20, "strongest_line_cm-1": 335, "its_intensity_km_per_mol": 621, "total_intensity_km_per_mol": 3261, "highest_polar_longitudinal_frequency_cm-1": 438, "lines": [{"frequency_cm-1": 135, "symmetry": "B2u (∥ b)", "relative_intensity": 0, "raman_active": false, "kinetic_energy": "S 47%, Cr 44%"}, {"frequency_cm-1": 137, "symmetry": "Au", "relative_intensity": null, "raman_active": false, "kinetic_energy": "S 48%, Cr 30%, Al 22%"}, {"frequency_cm-1": 137, "symmetry": "B3u (∥ a)", "relative_intensity": 0, "raman_active": false, "kinetic_energy": "S 50%, Al 34%, Cr 16%"}, {"frequency_cm-1": 151, "symmetry": "B2u (∥ b)", "relative_intensity": 4, "raman_active": false, "kinetic_energy": "S 40%, Mg 30%, Cr 27%"}, {"frequency_cm-1": 154, "symmetry": "B3u (∥ a)", "relative_intensity": 0, "raman_active": false, "kinetic_energy": "S 43%, Mg 31%, Al 25%"}, {"frequency_cm-1": 158, "symmetry": "B1u (∥ c)", "relative_intensity": 2, "raman_active": false, "kinetic_energy": "S 41%, Mg 31%, Cr 18%"}, {"frequency_cm-1": 182, "symmetry": "B3g", "relative_intensity": null, "raman_active": true, "kinetic_energy": "S 57%, Mg 43%"}, {"frequency_cm-1": 183, "symmetry": "B2g", "relative_intensity": null, "raman_active": true, "kinetic_energy": "S 57%, Mg 43%"}, {"frequency_cm-1": 185, "symmetry": "Ag", "relative_intensity": null, "raman_active": true, "kinetic_energy": "S 54%, Mg 46%"}, {"frequency_cm-1": 193, "symmetry": "B1g", "relative_intensity": null, "raman_active": true, "kinetic_energy": "S 100%"}, {"frequency_cm-1": 199, "symmetry": "Au", "relative_intensity": null, "raman_active": false, "kinetic_energy": "Al 47%, Cr 31%, S 21%"}, {"frequency_cm-1": 207, "symmetry": "B1u (∥ c)", "relative_intensity": 4, "raman_active": false, "kinetic_energy": "Cr 45%, Al 33%, S 21%"}, {"frequency_cm-1": 207, "symmetry": "B2g", "relative_intensity": null, "raman_active": true, "kinetic_energy": "S 91%"}, {"frequency_cm-1": 223, "symmetry": "B3g", "relative_intensity": null, "raman_active": true, "kinetic_energy": "S 97%"}, {"frequency_cm-1": 235, "symmetry": "Ag", "relative_intensity": null, "raman_active": true, "kinetic_energy": "S 97%"}, {"frequency_cm-1": 242, "symmetry": "B1g", "relative_intensity": null, "raman_active": true, "kinetic_energy": "S 100%"}, {"frequency_cm-1": 291, "symmetry": "B3u (∥ a)", "relative_intensity": 4, "raman_active": false, "kinetic_energy": "S 50%, Al 33%, Cr 16%", "motion": "stretches Al–S"}, {"frequency_cm-1": 293, "symmetry": "Au", "relative_intensity": null, "raman_active": false, "kinetic_energy": "S 55%, Cr 38%"}, {"frequency_cm-1": 293, "symmetry": "B3g", "relative_intensity": null, "raman_active": true, "kinetic_energy": "S 88%"}, {"frequency_cm-1": 294, "symmetry": "B2u (∥ b)", "relative_intensity": 11, "raman_active": false, "kinetic_energy": "S 52%, Cr 37%"}, {"frequency_cm-1": 296, "symmetry": "Ag", "relative_intensity": null, "raman_active": true, "kinetic_energy": "S 90%"}, {"frequency_cm-1": 297, "symmetry": "B2g", "relative_intensity": null, "raman_active": true, "kinetic_energy": "S 91%"}, {"frequency_cm-1": 303, "symmetry": "B2u (∥ b)", "relative_intensity": 83, "raman_active": false, "kinetic_energy": "Cr 52%, S 47%"}, {"frequency_cm-1": 305, "symmetry": "B1u (∥ c)", "relative_intensity": 21, "raman_active": false, "kinetic_energy": "S 69%, Cr 16%", "motion": "stretches Al–S"}, {"frequency_cm-1": 308, "symmetry": "Au", "relative_intensity": null, "raman_active": false, "kinetic_energy": "S 76%, Al 23%", "motion": "stretches Al–S"}, {"frequency_cm-1": 311, "symmetry": "B1u (∥ c)", "relative_intensity": 62, "raman_active": false, "kinetic_energy": "S 56%, Cr 35%"}, {"frequency_cm-1": 316, "symmetry": "B3u (∥ a)", "relative_intensity": 56, "raman_active": false, "kinetic_energy": "S 35%, Al 32%, Cr 26%", "motion": "stretches Al–S"}, {"frequency_cm-1": 322, "symmetry": "B1u (∥ c)", "relative_intensity": 0, "raman_active": false, "kinetic_energy": "Cr 38%, Al 26%, S 20%"}, {"frequency_cm-1": 335, "symmetry": "B3u (∥ a)", "relative_intensity": 100, "raman_active": false, "kinetic_energy": "Al 50%, Mg 37%", "motion": "stretches Al–S"}, {"frequency_cm-1": 352, "symmetry": "B2u (∥ b)", "relative_intensity": 5, "raman_active": false, "kinetic_energy": "Mg 54%, Al 28%", "motion": "stretches Mg–S"}, {"frequency_cm-1": 353, "symmetry": "B1u (∥ c)", "relative_intensity": 25, "raman_active": false, "kinetic_energy": "Al 39%, Mg 30%, S 23%"}, {"frequency_cm-1": 382, "symmetry": "Ag", "relative_intensity": null, "raman_active": true, "kinetic_energy": "S 64%, Mg 36%", "motion": "stretches Mg–S"}, {"frequency_cm-1": 382, "symmetry": "B3g", "relative_intensity": null, "raman_active": true, "kinetic_energy": "S 58%, Mg 42%", "motion": "stretches Mg–S"}, {"frequency_cm-1": 383, "symmetry": "B2g", "relative_intensity": null, "raman_active": true, "kinetic_energy": "S 61%, Mg 39%", "motion": "stretches Mg–S"}, {"frequency_cm-1": 390, "symmetry": "B1u (∥ c)", "relative_intensity": 59, "raman_active": false, "kinetic_energy": "S 60%, Al 20%", "motion": "stretches Al–S and Mg–S"}, {"frequency_cm-1": 391, "symmetry": "B3u (∥ a)", "relative_intensity": 25, "raman_active": false, "kinetic_energy": "S 60%", "motion": "stretches Mg–S and Al–S"}, {"frequency_cm-1": 395, "symmetry": "Ag", "relative_intensity": null, "raman_active": true, "kinetic_energy": "S 96%", "motion": "stretches Mg–S"}, {"frequency_cm-1": 401, "symmetry": "B2u (∥ b)", "relative_intensity": 61, "raman_active": false, "kinetic_energy": "S 48%, Al 37%", "motion": "stretches Al–S"}, {"frequency_cm-1": 407, "symmetry": "B1u (∥ c)", "relative_intensity": 2, "raman_active": false, "kinetic_energy": "S 56%, Al 36%", "motion": "stretches Al–S"}]}, "structure": {"cell": {"a": 7.168, "b": 7.218, "c": 10.189}, "sites": [["Mg", "4e", 0, 0.25, 0.6266], ["Al", "4c", 0.25, 0.25, 0.25], ["Cr", "4a", 0, 0, 0], ["S", "8h", 0, 0.0246, 0.2379], ["S", "8i", 0.2263, 0.25, 0.013]], "relaxed_in": "r²SCAN", "starting_structure": "a calculated one from the Materials Project"}, "ground_state": {"method": "r²SCAN", "program": "dft", "energy_above_hull_meV_per_atom": 5, "magnetic_order": "antiferromagnetic"}, "notes_on_the_results": {"notes": ["Those differ slightly, which adds to the error of any difference between the runs, and can by itself fail a check.", "HSE06 gave no electronic permittivity. The response to a field didn't converge with the k-points of our usual mesh, and no finer one was run. So PBEsol stood in for HSE06, with a U of 2.8 eV on Cr. In our tests PBEsol+U's value was 8 to 34% above HSE06's in seven magnets, and 81% in one with a narrow gap, so it doesn't compare well with another crystal's in HSE06.", "The second strongest line, at 303 cm⁻¹, is 83% as strong as the strongest, so a small error could make them change places.", "The Born charges, as means over directions and each element's atoms, are 2.25 for Mg, 2.98 for Al, 2.11 for Cr and −1.83 for S. A line's dipole needn't follow from the mean Born charges, since their principal values run from 1.91 to 4.51 for Al, from 1.27 to 3.49 for Cr and from −2.13 to −1.48 for S.", "The remaining notes are on the crystal's structure and ground state.", "Without a U, the gap in r²SCAN of a compound with moments on an open d shell can be several times too narrow."]}, "run_times": {"this_property": ["r²SCAN finite-difference Γ-point phonons with their ground state (28 atoms, 36 k-points, spin-polarised): 4.4 min on 16 vCPUs (AMD EPYC).", "r²SCAN single point with Berry-phase polarisation, 16 runs (28 atoms, 48 k-points, spin-polarised): 11 to 33 s each on 16 vCPUs (AMD EPYC), summing to 6.4 min.", "HSE06 single point (28 atoms, 8 k-points, spin-polarised): 28 s on 16 vCPUs (AMD EPYC).", "HSE06 DFPT permittivity and Born charges with their ground state (28 atoms, 8 k-points, spin-polarised): 43 min on 32 vCPUs (AMD EPYC).", "PBEsol+U single point (28 atoms, 24 k-points, spin-polarised): 17 s on 4 vCPUs (AMD EPYC).", "PBEsol+U single point (28 atoms, 90 k-points, spin-polarised): 15 s on 16 vCPUs (AMD EPYC).", "PBEsol+U single point with band energies, 2 runs (28 atoms, 90 k-points, spin-polarised): 14 s (bands at 8 k-points) and 32 s (bands at 43 k-points) on 16 vCPUs (AMD EPYC).", "PBEsol+U DFPT permittivity and Born charges with their ground state (28 atoms, 8 k-points, spin-polarised): 2.1 min on 16 vCPUs (AMD EPYC).", "PBEsol+U DFPT permittivity and Born charges with their ground state (28 atoms, 36 k-points, further k-points of its own for the field's response, spin-polarised): 67 s on 16 vCPUs (AMD EPYC).", "Together these used 27 vCPU-hours."]}}